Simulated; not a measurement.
{"formula": "C6H16GaNO", "space_group": "P2_1", "property": "band gap", "method": {"name": "HSE06, without phonons or spin–orbit coupling, but for the values that name the coupling", "program": "dft", "known_error": "In our tests on crystals of molecules or rare-gas atoms, HSE06's gap was 2 to 4.6 eV narrower than our G₀W₀'s and 3.8 narrower than one measured band gap, though 0.3 above one edge of absorption."}, "notes": ["Coordinates of k are in the reciprocal axes of the conventional cell."], "values": {"band_gap_eV": 6.12, "gap_type": "indirect", "valence_top_at": "zone-boundary point k = (0.5, 0.5, 0)", "conduction_bottom_at": "Γ", "least_direct_gap_eV": 6.3, "least_direct_gap_at": "Γ", "band_gap_with_spin_orbit_eV": 6.12}, "structure": {"cell": {"a": 7.408, "b": 7.026, "c": 8.328, "beta": 104.79}, "sites": [["N", "2a", 0.1485, 0.0024, 0.1827], ["H", "2a", 0.0312, 0.1636, 0.3438], ["H", "2a", 0.0408, 0.0314, 0.0776], ["H", "2a", 0.1717, 0.2976, 0.2398], ["H", "2a", 0.2026, 0.1055, 0.6659], ["H", "2a", 0.1985, 0.3538, 0.6347], ["H", "2a", 0.1793, 0.8722, 0.8886], ["H", "2a", 0.2589, 0.26, 0.8382], ["H", "2a", 0.2712, 0.7255, 0.5936], ["H", "2a", 0.2774, 0.1414, 0.4061], ["H", "2a", 0.2991, 0.5406, 0.9491], ["H", "2a", 0.348, 0.1323, 0.0785], ["H", "2a", 0.4256, 0.8021, 0.4772], ["H", "2a", 0.4163, 0.6102, 0.1533], ["H", "2a", 0.3615, 0.5606, 0.4742], ["H", "2a", 0.4242, 0.8547, 0.9368], ["H", "2a", 0.4381, 0.9586, 0.2307], ["Ga", "2a", 0.0966, 0.747, 0.2806], ["C", "2a", 0.1671, 0.2412, 0.7141], ["C", "2a", 0.1579, 0.1613, 0.2997], ["C", "2a", 0.2923, 0.6388, 0.0502], ["C", "2a", 0.3093, 0.706, 0.4762], ["C", "2a", 0.3035, 0.8421, 0.9892], ["C", "2a", 0.3208, 0.9915, 0.1242], ["O", "2a", 0.1266, 0.6026, 0.0987]], "relaxed_in": "r²SCAN+rVV10", "starting_structure": "a measured one from the Crystallography Open Database"}, "ground_state": {"method": "r²SCAN+rVV10", "program": "dft", "energy_above_hull_meV_per_atom": 124, "band_gap_eV": 5.0, "magnetic_order": "none"}, "notes_on_the_results": {"notes": ["Spin–orbit coupling doesn't change the gap in r²SCAN on this structure, and so is taken not to change HSE06's.", "The remaining notes are on the crystal's structure and ground state.", "Its volume ends 7% smaller than in the measured structure from which it began. The calculation leaves out thermal and zero-point expansion."]}, "run_times": {"this_property": ["HSE06 single point with band energies (50 atoms, 18 k-points, bands at 7 k-points): 41 s on 16 vCPUs (Intel Xeon).", "r²SCAN single point, 2 runs (50 atoms): 8 s (24 k-points) and 22 s (96 k-points) on 16 vCPUs (Intel Xeon).", "r²SCAN single point with band energies, 3 runs (50 atoms, 24 k-points): from 4 s (bands at 9 k-points) to 13 s (bands at 25 k-points) on 16 vCPUs, summing to 28 s.", "r²SCAN+SOC single point with band energies (50 atoms, 24 k-points, with a search for the band edges over many further k-points): 3.4 min on 16 vCPUs (Intel Xeon).", "Together these used 81 vCPU-minutes.", "Of these, the runs added for a study of the band edges with spin–orbit coupling (methods run: r²SCAN, r²SCAN+SOC) used 70 vCPU-minutes.", "A calculation may also rest on runs that weren't added for it."]}}